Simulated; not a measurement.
{"formula": "Hf6CrAl2", "space_group": "P-62m", "property": "magnetocrystalline anisotropy and orbital moments", "method": {"name": "r²SCAN with spin–orbit coupling, in the projected form, by second variation, summed by tetrahedra", "program": "dft", "known_error": "On 20 ferromagnetic metals in our tests, given their measured structures and orders, it had the measured easy direction for 16 and the anisotropy constant within a factor of two for 10, but another order can reverse its sign. r²SCAN has no unique form for spins that can tilt. On 60 random magnets with small cells, in the DFT code but with smearing, older PAW data and coarser k-meshes, the spin–orbit part in its multicollinear form, which we trust less, differed from the projected form's by a median of 21%, and had the other sign for 6. In the projected form, second variation came within 10% of self-consistent runs for 56 of the 58 of those that had both."}, "notes": ["With so heavy an element, second variation can be a third off a self-consistent result.", "The anisotropy is for 0 K, and includes the dipolar energy. We haven't tested the orbital moments against measurements.", "An element's sites are numbered as they come in the structure.", "The remaining notes are on the crystal's structure and ground state.", "r²SCAN puts the magnetic metals Cr, Fe and Co too low in energy beside many of their compounds, so one that has been made can seem unstable, most of all where that element is among its competing phases.", "r²SCAN can give a metal moments that are too large, or that the real one lacks, and can choose the wrong order."], "structure": {"cell": {"a": 7.873, "c": 3.356}, "sites": [["Hf", "3f", 0.3892, 0, 0], ["Hf", "3g", 0.7368, 0, 0.5], ["Cr", "1a", 0, 0, 0], ["Al", "2d", "1/3", "2/3", 0.5]], "relaxed_in": "r²SCAN", "starting_structure": "a calculated one from the Alexandria database"}, "values": {"anisotropy_constant_MJ_per_m3": 1.14, "anisotropy_energy_meV_per_magnetic_atom": 1.3, "easy_axis": "[210]", "hard_axis": "c", "direction_is_clear_of_the_k_point_error": true, "orbital_moments_μB": {"spins along [210]": {"Hf1": -0.043, "Cr": -0.099}, "spins along b": {"Hf1": -0.045, "Cr": -0.098}}}, "ground_state": {"method": "r²SCAN", "program": "dft", "energy_above_hull_meV_per_atom": 57, "magnetic_order": "antiferromagnetic"}, "notes_on_the_results": {"notes": ["In the calculated order, spins are opposed in all of the Cr–Cr pairs at 3.36 Å. The real crystal's pattern can be another.", "Spin–orbit coupling is added to the collinear state by second variation. In r²SCAN the spin moments within atomic spheres are Hf1 ±0.33 and ±0.25; Cr ±2.54 μB. The magnetic atoms are taken to be those of Cr.", "The easiest direction is [210]. Spins along b cost 1.28 meV per magnetic atom more, and along c, the hardest, 1.53. The barrier between the first two is K = 1.14 MJ/m³, to within about 0.09 from the k-points and how they are summed. The order has less symmetry than the crystal, and this is for the domain whose spins are reversed by the shortest step along [110] and kept by that along b.", "In meV per magnetic atom, the energy along b less that along [210] is made of +1.07 from spin–orbit coupling in second variation with smearing, +0.21 from removing the smearing and +0.00 from the dipolar fields between the atoms (without a sample's shape). Half the change in each element's spin–orbit energy is Hf +1.05, Cr −0.06, Al −0.01. That splits what two elements cause together equally between them, and would add up to the first part if second order were exact.", "Orbital moments are means over a site's atoms, projected on orthogonalised (Löwdin) atomic orbitals, in second variation, and positive where parallel to the atom's spin.", "The dipolar part is summed over the spin density of the run without spin–orbit coupling. It leaves out each atom's field on itself, taking an atom to be all the points that lie nearest to it.", "In its projected form, r²SCAN sees the spin density only along the direction that is being tested, so a tilt of the spins away from that direction has no exchange field.", "The finest k-mesh has 3,645 points. The directions' energies are summed on it by tetrahedra, which have no smearing but converge more slowly with the k-mesh. The density, the spin and orbital moments and the elements' shares have a Gaussian smearing of 0.1 eV. The PAW data and the cutoff, of 528 eV, are the defaults of the DFT code."]}, "run_times": {"this_property": ["r²SCAN single point (18 atoms, 135 k-points, spin-polarised): 85 s on 16 vCPUs (Intel Xeon).", "NumPy and SciPy, dipolar sum over the spin density: 11 s on 16 vCPUs (Intel Xeon).", "r²SCAN single point with force-theorem magnetic anisotropy, continued from the converged state, 2 runs (18 atoms, 135 k-points, spin-polarised): 12 min (1,080-point k-mesh for the non-self-consistent bands) and 33 min (3,645-point k-mesh for the non-self-consistent bands) on 16 vCPUs (Intel Xeon).", "Together these used 12 vCPU-hours."]}}